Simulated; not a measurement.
{"material": "amorphous SiO₂/largely crystalline HfO₂ with an oxide layer of 50% Al and 50% Y", "family": "dipole layers between amorphous silica and largely crystalline hafnia", "design": {"dopant": "Y", "codopant": "Al", "share": 50}, "added_cations_1e14_per_cm2": {"Al": 3.63, "Y": 3.63}, "method": "Learned potentials made this structure. NEP89 quenched the two films, and PET-MAD relaxed them, and then, with every mass set to 25 u, melted the middle of the stack at 5000 K, held it at 3200 K for 4.5 ps, cooled it to 1400 K in 9 ps and then to 100 K, and relaxed it. r²SCAN at 500 eV (PAW, Γ point, dipole correction) then relaxed it for up to 12 steps, towards 0.12 eV/Å. Atoms tagged 0 stayed where the potentials put them, and those tagged 2 moved as one body. The undoped stacks' and crystalline oxides' values were calculated beforehand in the DFT code, with the same PAW files. A threshold shift is the vacuum step of a blank, which is the same stack with a layer of HfO₂, less this stack's.", "check_against_measurements": "This method missed its check: for six elements, differences between mean shifts were 0.32 V off, where 0.25 was allowed and predicting no change gives 0.44. That supports a large change's direction, and not its size. The other quantities are unchecked. Measured with Al alone, in other stacks: +40 mV for each 10¹⁴/cm² (Suarez-Segovia et al., IEEE Electron Device Letters), and +0.12 V for 0.56 nm of its oxide (Zheng et al., IEEE Transactions on Electron Devices, 2022). Measured with Y alone, in other stacks: −0.14 V for 0.1 nm of its oxide, and −0.22 V for 0.7 nm (Zheng et al., IEEE Transactions on Electron Devices, 2022).", "limits": "There is no silicon channel, gate metal or fixed charge, and the layer was put at the interface by hand. The potentials have no explicit long-range electrostatics. PET-MAD's energies favour large dipoles more than r²SCAN's do, so it probably exaggerates differences between layers. The slab's free faces can set its gap. The melt's height is fixed by an assumed volume for each oxide, which the added thickness mostly repeats.", "note": "This is one small glass. Its step scatters from glass to glass by 0.6 to 1.2 V, depending on the layer, so only the mean of many is a prediction. A state's shares are as the DFT code divides it among the atoms, and another division would give other shares.", "zero_of_the_shifts": "The blank only adds HfO₂ to HfO₂, which should shift nothing, yet its vacuum step lies 0.26 ± 0.05 V from that of the stack with no layer, for an unknown cause. So the zero of these shifts is unsure by about that much, and those from the blank were mostly more negative than the measured ones. This layer's mean shift is negative from the blank and positive from the stack with no layer, so the calculation doesn't show which way it moves a threshold.", "threshold_shift_of_all_cells_V": {"mean": -0.181, "standard_error": 0.07, "cells": 128, "mean_from_the_stack_with_no_layer": 0.084}, "r2SCAN": {"vacuum_step_hafnia_less_silica_eV": -0.992, "slab_gap_eV": 4.249, "highest_filled_state_shares": {"O": 0.94, "Si": 0.0, "Hf": 0.06, "Y": 0.0, "Al": 0.0}, "lowest_empty_state_shares": {"O": 0.46, "Si": 0.01, "Hf": 0.48, "Y": 0.04, "Al": 0.01}, "threshold_shift_V": -0.652, "largest_force_left_eV_per_angstrom": 0.108, "dopants": {"Al": {"effective_coordination_number": 3.94, "oxygen_bond_angstrom": 1.759, "share_of_its_oxygens_on_Si": 0.08, "share_of_its_oxygens_on_Hf": 0.75}, "Y": {"effective_coordination_number": 5.32, "oxygen_bond_angstrom": 2.312, "share_of_its_oxygens_on_Si": 0.42, "share_of_its_oxygens_on_Hf": 0.74}}, "Si_O_Si_bridges": 44, "oxygens_on_one_Si": 9, "O_O_bonds": 0}, "structure_from_the_learned_potentials": {"cell_angstrom": [10.5, 10.5, 29.0], "elements": "O O O O O O Si Si Si O O O Si O Si Si Si Si O O O O O Si O O O Si O O Si O O O Si O O O Si O O Si O O O O O Si Si O Si O O O O O Si O O Si O Si O Si Si Si O O Si O O O O Hf Hf O Hf Hf O O Hf O O O Hf O O O O O O O Hf O Hf O O O O O Hf Hf O O O Hf Hf Hf O Hf O Hf O O O Hf O Hf O O O O O Hf O O O O O Hf O O Hf O Hf O O O Hf O O Hf Hf O Y O O Y O O O O Y Al O O O Al O Al Al O O Y", "tags": "11001100000011010001100001110101101101101100000100001011100001010101011112222112122221212122212121222122211211112112121221211112221211111111221211111111111111111111", "positions_angstrom": [[1.251, 6.703, 11.226], [3.498, 5.027, 10.71], [2.245, 6.961, 6.016], [9.739, 0.756, 5.229], [0.24, 1.604, 10.937], [6.397, 10.035, 10.381], [4.377, 3.445, 6.797], [8.325, 4.834, 6.578], [2.793, 5.748, 6.944], [3.972, 4.904, 6.165], [1.731, 2.239, 8.867], [9.006, 8.667, 5.557], [9.285, 6.49, 13.895], [4.62, 10.349, 12.354], [6.05, 4.673, 8.805], [8.705, 9.602, 13.245], [5.438, 9.182, 6.634], [8.047, 7.608, 6.354], [8.058, 1.578, 7.0], [2.066, 0.12, 11.856], [3.661, 7.56, 10.755], [2.16, 9.079, 7.767], [0.265, 2.458, 6.806], [9.608, 6.411, 8.588], [4.755, 3.789, 8.358], [6.847, 3.845, 10.0], [5.8, 4.159, 12.43], [0.56, 0.011, 11.194], [3.973, 8.956, 5.958], [8.342, 3.355, 12.303], [6.451, 1.424, 6.878], [8.702, 0.136, 14.468], [2.759, 2.546, 11.081], [10.213, 9.863, 7.436], [0.099, 5.592, 11.188], [0.642, 4.121, 10.739], [1.187, 9.284, 5.359], [5.569, 6.086, 9.428], [3.507, 1.004, 11.6], [9.506, 5.06, 7.69], [9.46, 6.055, 10.148], [2.625, 7.21, 11.957], [5.422, 9.258, 8.277], [1.712, 4.614, 7.416], [3.032, 2.526, 6.684], [6.487, 8.022, 6.227], [5.645, 2.652, 6.166], [3.979, 6.256, 9.767], [9.346, 2.083, 6.14], [3.34, 6.514, 8.257], [2.411, 8.58, 6.231], [6.914, 4.845, 7.424], [8.866, 7.988, 13.477], [8.411, 7.38, 7.963], [0.574, 9.579, 9.885], [7.192, 9.772, 12.721], [1.321, 2.693, 10.355], [0.404, 7.352, 8.36], [8.251, 6.157, 5.641], [1.647, 2.975, 7.438], [6.047, 0.08, 6.074], [6.159, 0.124, 11.852], [5.942, 1.275, 8.411], [6.922, 3.284, 11.554], [10.173, 9.781, 5.815], [5.354, 0.041, 9.268], [8.738, 3.546, 5.656], [4.027, 0.611, 10.048], [0.667, 8.96, 8.38], [6.379, 1.731, 11.702], [3.081, 6.085, 13.095], [3.613, 1.863, 13.07], [8.659, 0.954, 16.853], [2.147, 4.416, 22.238], [9.144, 4.409, 22.244], [0.395, 0.274, 21.947], [0.4, 6.999, 23.34], [7.46, 2.884, 19.67], [5.234, 6.968, 19.15], [7.398, 5.525, 21.96], [3.916, 8.498, 19.611], [7.398, 0.276, 21.954], [5.65, 5.855, 23.771], [0.38, 2.996, 21.756], [3.896, 1.746, 23.339], [7.384, 3.753, 17.89], [2.145, 0.606, 23.757], [3.842, 9.58, 17.836], [5.644, 3.044, 23.724], [2.371, 7.5, 18.305], [2.155, 8.299, 23.703], [3.914, 8.248, 21.751], [0.392, 1.747, 23.339], [2.163, 4.498, 20.01], [3.905, 7.001, 23.339], [2.257, 8.631, 15.649], [9.151, 8.296, 23.717], [4.501, 1.725, 18.401], [2.151, 5.859, 23.763], [2.139, 3.046, 23.706], [5.651, 9.661, 22.235], [5.86, 5.201, 18.184], [9.147, 0.601, 23.764], [3.9, 0.276, 21.945], [5.655, 8.297, 23.714], [7.14, 7.929, 19.575], [6.328, 4.294, 14.506], [5.65, 4.41, 22.247], [4.345, 4.066, 14.488], [2.122, 5.528, 18.058], [9.986, 1.763, 18.854], [3.64, 2.915, 19.594], [5.642, 0.601, 23.762], [9.352, 9.679, 20.132], [3.888, 4.461, 18.109], [7.394, 1.747, 23.346], [6.147, 5.329, 16.239], [9.146, 9.66, 22.237], [2.194, 9.543, 20.124], [9.153, 5.854, 23.768], [3.904, 2.997, 21.758], [0.936, 10.262, 17.652], [3.902, 5.523, 21.954], [1.947, 6.892, 14.714], [5.64, 9.335, 20.118], [7.609, 8.927, 18.057], [7.009, 2.548, 14.863], [9.138, 3.044, 23.722], [7.392, 2.994, 21.761], [2.149, 9.665, 22.231], [7.642, 6.233, 18.626], [0.397, 5.522, 21.954], [3.518, 3.99, 12.554], [9.758, 3.334, 15.786], [0.499, 0.132, 19.643], [9.122, 3.994, 20.166], [2.204, 8.313, 13.083], [0.174, 5.11, 18.212], [0.447, 3.385, 19.533], [5.677, 3.947, 20.007], [0.394, 8.246, 21.754], [7.403, 7.001, 23.346], [0.057, 1.671, 16.727], [7.404, 8.245, 21.756], [2.708, 3.106, 15.548], [9.956, 10.007, 12.258], [1.488, 2.979, 17.487], [2.638, 10.46, 14.17], [8.166, 5.549, 14.573], [0.997, 1.415, 14.92], [1.901, 1.852, 19.919], [6.258, 0.331, 16.559], [8.822, 5.104, 16.931], [7.496, 0.125, 17.906], [3.566, 1.012, 15.806], [9.949, 5.558, 12.689], [1.712, 3.818, 13.581], [2.206, 9.06, 17.35], [2.374, 5.531, 16.077], [7.533, 1.021, 15.483], [4.592, 0.556, 17.132], [10.496, 6.63, 14.981], [7.151, 1.068, 19.284], [10.108, 3.112, 13.638]]}, "structure_after_r2SCAN": {"cell_angstrom": [10.5, 10.5, 29.0], "elements": "O O O O O O Si Si Si O O O Si O Si Si Si Si O O O O O Si O O O Si O O Si O O O Si O O O Si O O Si O O O O O Si Si O Si O O O O O Si O O Si O Si O Si Si Si O O Si O O O O Hf Hf O Hf Hf O O Hf O O O Hf O O O O O O O Hf O Hf O O O O O Hf Hf O O O Hf Hf Hf O Hf O Hf O O O Hf O Hf O O O O O Hf O O O O O Hf O O Hf O Hf O O O Hf O O Hf Hf O Y O O Y O O O O Y Al O O O Al O Al Al O O Y", "tags": "11001100000011010001100001110101101101101100000100001011100001010101011112222112122221212122212121222122211211112112121221211112221211111111221211111111111111111111", "positions_angstrom": [[1.369, 6.661, 11.055], [3.611, 5.0, 10.635], [2.245, 6.961, 6.016], [9.739, 0.756, 5.229], [0.394, 1.59, 11.053], [6.515, 10.031, 10.368], [4.377, 3.445, 6.797], [8.325, 4.834, 6.578], [2.793, 5.748, 6.944], [3.972, 4.904, 6.165], [1.731, 2.239, 8.867], [9.006, 8.667, 5.557], [9.475, 6.561, 13.979], [4.784, 10.328, 12.363], [6.05, 4.673, 8.805], [8.901, 9.667, 13.211], [5.438, 9.182, 6.634], [8.047, 7.608, 6.354], [8.058, 1.578, 7.0], [2.238, 0.069, 11.857], [3.749, 7.56, 10.737], [2.16, 9.079, 7.767], [0.265, 2.458, 6.806], [9.608, 6.411, 8.588], [4.755, 3.789, 8.358], [6.899, 3.82, 9.946], [6.01, 4.171, 12.37], [0.735, -0.02, 11.196], [3.973, 8.956, 5.958], [8.569, 3.371, 12.169], [6.451, 1.424, 6.878], [8.986, 0.527, 14.098], [2.873, 2.52, 11.044], [10.213, 9.863, 7.436], [0.165, 5.607, 11.171], [0.708, 4.113, 10.764], [1.187, 9.284, 5.359], [5.622, 6.115, 9.381], [3.645, 0.999, 11.6], [9.506, 5.06, 7.69], [9.493, 6.033, 10.145], [2.674, 7.164, 11.887], [5.422, 9.258, 8.277], [1.712, 4.614, 7.416], [3.032, 2.526, 6.684], [6.487, 8.022, 6.227], [5.645, 2.652, 6.166], [4.037, 6.272, 9.732], [9.346, 2.083, 6.14], [3.34, 6.514, 8.257], [2.411, 8.58, 6.231], [6.914, 4.845, 7.424], [9.096, 8.131, 13.757], [8.411, 7.38, 7.963], [0.687, 9.627, 9.849], [7.361, 9.72, 12.72], [1.414, 2.702, 10.378], [0.404, 7.352, 8.36], [8.251, 6.157, 5.641], [1.647, 2.975, 7.438], [6.047, 0.08, 6.074], [6.328, 0.11, 11.859], [5.942, 1.275, 8.411], [7.106, 3.28, 11.503], [10.173, 9.781, 5.815], [5.437, 0.02, 9.281], [8.738, 3.546, 5.656], [4.126, 0.579, 10.068], [0.667, 8.96, 8.38], [6.584, 1.71, 11.706], [3.185, 6.016, 12.985], [3.835, 1.885, 13.018], [9.101, 0.74, 16.635], [2.726, 4.082, 22.081], [9.723, 4.076, 22.087], [0.974, -0.059, 21.789], [0.98, 6.666, 23.182], [8.009, 2.635, 19.494], [5.865, 6.752, 19.089], [7.978, 5.191, 21.802], [4.564, 8.258, 19.463], [7.978, -0.058, 21.796], [6.229, 5.522, 23.613], [0.959, 2.663, 21.598], [4.476, 1.413, 23.182], [7.908, 3.606, 17.746], [2.724, 0.273, 23.599], [4.406, 9.331, 17.666], [6.223, 2.71, 23.566], [2.979, 7.226, 18.198], [2.735, 7.966, 23.545], [4.494, 7.915, 21.594], [0.971, 1.414, 23.181], [2.701, 4.168, 19.883], [4.484, 6.668, 23.181], [2.712, 8.343, 15.567], [9.73, 7.963, 23.559], [5.034, 1.471, 18.237], [2.73, 5.526, 23.605], [2.718, 2.712, 23.548], [6.23, 9.328, 22.077], [6.398, 5.031, 18.112], [9.726, 0.268, 23.607], [4.479, -0.058, 21.787], [6.234, 7.964, 23.557], [7.882, 7.812, 19.382], [6.54, 4.377, 14.462], [6.229, 4.077, 22.09], [4.545, 4.081, 14.375], [2.678, 5.275, 17.972], [10.506, 1.417, 18.723], [4.207, 2.643, 19.456], [6.221, 0.268, 23.605], [9.845, 9.245, 19.93], [4.419, 4.227, 18.033], [7.974, 1.414, 23.189], [6.284, 5.292, 16.202], [9.725, 9.327, 22.08], [2.757, 9.247, 19.956], [9.733, 5.52, 23.611], [4.484, 2.663, 21.6], [1.455, 9.947, 17.517], [4.482, 5.19, 21.797], [2.16, 6.662, 14.681], [6.266, 9.116, 19.964], [8.062, 8.727, 17.74], [7.295, 2.681, 14.88], [9.717, 2.711, 23.565], [7.972, 2.661, 21.604], [2.728, 9.332, 22.074], [8.262, 6.08, 18.437], [0.976, 5.188, 21.796], [3.706, 3.98, 12.466], [10.176, 3.074, 15.67], [1.04, -0.211, 19.489], [9.688, 3.682, 20.006], [2.208, 8.203, 13.04], [0.734, 4.841, 18.136], [1.007, 3.056, 19.37], [6.23, 3.667, 19.878], [0.974, 7.913, 21.596], [7.982, 6.668, 23.188], [0.512, 1.396, 16.6], [7.984, 7.912, 21.599], [3.036, 2.855, 15.315], [10.122, 9.85, 12.153], [1.933, 2.69, 17.318], [2.97, 10.172, 14.106], [8.336, 5.594, 14.561], [1.376, 1.116, 14.779], [2.455, 1.532, 19.723], [6.694, 0.238, 16.336], [9.446, 4.937, 16.852], [7.924, -0.084, 17.654], [3.957, 0.779, 15.655], [10.114, 5.761, 12.686], [1.871, 3.704, 13.486], [2.767, 8.774, 17.266], [2.658, 5.301, 15.982], [7.902, 1.157, 15.382], [5.032, 0.346, 16.941], [10.689, 6.504, 15.088], [7.701, 0.828, 19.073], [10.321, 2.784, 13.514]]}, "run_times": ["melt and quench of 2 cells with the learned potential PET-MAD, 64 runs (164 atoms): 1,967 to 5,320 s each on 4 vCPUs (AMD EPYC, Intel Xeon).", "r²SCAN relaxation, 128 runs (164 atoms): 101 to 835 s each on 16 vCPUs (AMD EPYC, Intel Xeon).", "HSE06 single point, 4 runs (164 atoms): 487 to 615 s each on 16 vCPUs (AMD EPYC)."]}